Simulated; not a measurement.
{"formula": "CoNiP", "space_group": "P-62m", "property": "electric field gradients and quadrupole couplings", "method": {"name": "r²SCAN", "program": "our DFT code", "known_error": "In our tests on 74 crystals, 83 quadrupole couplings of various elements lay typically 10% from the measured ones, and within 25% four times in five, though small ones can be far off."}, "notes": ["The gradients are for atoms at rest. Vzz is the tensor's principal value of largest size. A coupling is the size of eQVzz/h, for the isotope's tabulated quadrupole moment Q (Stone, IAEA, INDC(NDS)-0833, 2021). A site's number counts its element's sites in the structure's order.", "The gradient at Ni is less sure than the known error says. In our repeats of gradients over 0.3 × 10²¹ V/m² that passed our other checks, our DFT code's and VASP's sizes differed by over a quarter at 17 of 48 sites of Ni and 12 of 44 of Ir, against 4% of all others."], "caution": "Some of these results are doubtful; see the notes after them.", "structure": {"cell": {"a": 5.747, "c": 3.315}, "sites": [["Co", "3f", 0.2619, 0, 0], ["Ni", "3g", 0.6051, 0, 0.5], ["P", "1b", 0, 0, 0.5], ["P", "2c", "1/3", "2/3", 0]], "relaxed_in": "r²SCAN", "starting_structure": "a calculated one from the Materials Project"}, "values": {"sites": {"Co": {"Vzz_1e21_V_per_m2": 1.55, "asymmetry": 0.58, "Vzz_axis": "at right angles to c", "isotope": "59Co", "quadrupole_coupling_size_MHz": 15.7, "highest_NQR_line_MHz": 3.25}, "Ni": {"Vzz_1e21_V_per_m2": 2.55, "asymmetry": 0.7, "isotope": "61Ni", "quadrupole_coupling_size_MHz": 9.98, "highest_NQR_line_MHz": 5.38}, "P1": {"Vzz_1e21_V_per_m2": -1.86, "asymmetry": 0.0}, "P2": {"Vzz_1e21_V_per_m2": 4.63, "asymmetry": 0.0}}}, "ground_state": {"method": "r²SCAN", "program": "our DFT code", "energy_above_hull_meV_per_atom": 0, "magnetic_order": "none"}, "notes_on_the_results": {"notes": ["By Löwdin's projections, Co's d orbitals hold 8.08 electrons, and dxy + dx²−y² − (dxz + dyz)/2 − dz² is +0.08, with z along the axis of Vzz. These counts move charge from anions to cations, so they compare only between sites with like neighbours, and to about 0.03 electron. A positive imbalance makes Vzz more positive, but uneven p orbitals, which aren't counted, often outweigh it.", "At Ni, P1 and P2, a coarser mesh of k-points may change the gradient by up to a quarter, or by 0.04 × 10²¹ V/m² where it is small."]}, "run_times": {"this_property": ["Our DFT code, r²SCAN single point with electric field gradients (9 atoms, 4,900 k-points): 30 s on 16 vCPUs (Intel Xeon).", "Our DFT code, r²SCAN single point with electric field gradients (9 atoms, 2,299 k-points): 1.9 min on 4 vCPUs (Intel Xeon).", "Our DFT code, r²SCAN single point (9 atoms, 1,215 k-points): 71 s on 4 vCPUs (Intel Xeon).", "Together these used 20 vCPU-minutes."]}}